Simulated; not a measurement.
{"formula": "Pd2Pt3Al3", "space_group": "Immm", "property": "Bader charges", "method": {"name": "r²SCAN, with Bader's analysis of the density", "program": "our DFT code", "known_error": "In our tests on over 100 crystals, our DFT code's and VASP's mean charges of an element differed by 0.01 e in the median, and by about 0.3 e at most, in perchlorates, where our DFT code's match a calculation with all the electrons."}, "notes": ["Sites are numbered by element in the order of the structure's list, and are given only where an element's atoms differ by 0.05 e or more.", "A Bader charge is not an oxidation state: in a salt it's usually smaller, and in an alloy it also counts how the atoms share the space.", "Our own script averages the atoms' charges, and gives any maximum of the density on a bond between two like atoms of a non-metal or metalloid to those atoms.", "Electrons between the atoms, as in an electride, count as an atom's unless the density has a maximum there.", "The values leave out spin–orbit coupling."], "values": {"mean_charges_e": {"Pd": -0.65, "Pt": -1.69, "Al": 2.12}, "charges_of_unlike_sites_e": {"Pt1": -1.74, "Pt2": -1.66, "Al1": 2.22, "Al2": 2.08}, "mean_basin_volumes_Å3": {"Pd": 16.9, "Pt": 22.3, "Al": 5.2}}, "structure": {"cell": {"a": 3.338, "b": 4.189, "c": 16.593}, "sites": [["Pd", "4i", 0, 0, 0.2395], ["Pt", "2a", 0, 0, 0], ["Pt", "4j", 0.5, 0, 0.3835], ["Al", "2c", 0.5, 0.5, 0], ["Al", "4j", 0.5, 0, 0.1304]], "relaxed_in": "r²SCAN", "starting_structure": "a calculated one from the Alexandria database"}, "ground_state": {"method": "r²SCAN", "program": "our DFT code", "energy_above_hull_meV_per_atom": 80, "magnetic_order": "none"}, "run_times": {"this_property": ["Our DFT code, r²SCAN single point with Bader charges (8 atoms, 972 k-points): 23 s on 4 vCPUs (AMD EPYC)."]}}